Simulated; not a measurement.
{"formula": "K2CeI2Cl4", "space_group": "C2/m", "property": "electric field gradients and quadrupole couplings", "method": {"name": "r²SCAN+rVV10", "program": "dft", "known_error": "In our tests on 74 crystals, 83 quadrupole couplings of various elements lay typically 10% from the measured ones, and within 25% four times in five, though small ones can be far off."}, "notes": ["The gradients are for atoms at rest. Vzz is the tensor's principal value of largest size. A coupling is the size of eQVzz/h, for the isotope's tabulated quadrupole moment Q (Stone, IAEA, INDC(NDS)-0833, 2021).", "Spin–orbit coupling is left out, which can move the gradients at and beside Ce and I. In our tests it moved some heavy elements' by next to nothing, and Bi's in Bi₂Se₃ by over half.", "The remaining notes are on the crystal's structure and ground state.", "The gap of a halide in r²SCAN+rVV10 is typically 25 to 35% too narrow, by our tests.", "With spin–orbit coupling a gap in r²SCAN+rVV10 is usually too narrow, so it needn't be nearer the real one than the gap without."], "values": {"sites": {"K": {"Vzz_1e21_V_per_m2": 0.3, "asymmetry": 0.14, "isotope": "39K", "quadrupole_coupling_size_MHz": 0.434, "highest_NQR_line_MHz": 0.218}, "Ce": {"Vzz_1e21_V_per_m2": 9.06, "asymmetry": 0.46}, "I": {"Vzz_1e21_V_per_m2": 11.5, "asymmetry": 0.17, "isotope": "127I", "quadrupole_coupling_size_MHz": 192, "highest_NQR_line_MHz": 57.2}, "Cl": {"Vzz_1e21_V_per_m2": 2.16, "asymmetry": 0.19, "Vzz_axis": "towards a neighbouring Ce", "isotope": "35Cl", "quadrupole_coupling_size_MHz": 4.27, "highest_NQR_line_MHz": 2.15}}}, "structure": {"cell": {"a": 13.233, "b": 7.354, "c": 7.836, "beta": 125.05}, "sites": [["K", "4i", 0.2444, 0, 0.7949], ["Ce", "2a", 0, 0, 0], ["I", "4i", 0.2671, 0, 0.3669], ["Cl", "8j", 0.0559, 0.248, 0.8262]], "relaxed_in": "r²SCAN+rVV10", "starting_structure": "a calculated one, made by putting other elements into a structure from the Materials Project or the Crystallography Open Database and relaxing it with the learned potential PET-OMat"}, "ground_state": {"method": "r²SCAN+rVV10", "program": "dft", "energy_above_hull_meV_per_atom": 93, "magnetic_order": "none"}, "notes_on_the_results": {"notes": ["By Löwdin's projections, Cl's p orbital along the axis of Vzz holds 1.76 electrons, and the two across it 1.86 each on average. These counts move charge from anions to cations, so they compare only between sites with like neighbours, and to about 0.03 electron. In our tests an imbalance of under 0.2 electron followed the gradient poorly."]}, "run_times": {"this_property": ["r²SCAN+rVV10 single point with electric field gradients (9 atoms, 5×5×5 k-mesh): 60 s on 4 vCPUs (Intel Xeon).", "r²SCAN+rVV10 single point (9 atoms, 5×5×5 k-mesh): 82 s on 4 vCPUs (Intel Xeon).", "Together these used 9.5 vCPU-minutes."]}}